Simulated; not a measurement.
{"formula": "SrTe", "space_group": "Pm-3m", "property": "dielectric response", "method": {"name": "r²SCAN perturbation theory for the field, and r²SCAN+rVV10 finite displacements for the vibrations, at 0 K", "program": "dft", "known_error": "In our tests against measurements, in r²SCAN, electronic permittivities of main-group and closed-shell compounds were typically 4% too high (65 crystals), and static ones from 20 to 40 were 16% off (20, mostly measured at room temperature)."}, "notes": ["In our tests on crystals that have gaps under 1.5 eV and no Pb or Bi, the electronic permittivity was up to 40% off.", "The indices and the reflectance, at normal incidence, hold well below the gap and above the vibrations, and the polarisability is by Clausius and Mossotti's relation.", "The listed frequencies are harmonic, at Γ and transverse, with each degenerate set given once. Stability away from Γ wasn't calculated.", "The values leave out spin–orbit coupling.", "The remaining notes are on the crystal's structure and ground state.", "A real form can lie above another if it is made at high pressure or temperature. DFT can also misrank two forms, as r²SCAN puts rutile above anatase, and hcp Co above bcc.", "Without spin–orbit coupling, a narrow gap in r²SCAN+rVV10 of a compound of Sb, Te, Hg or Tl can be too wide as well as too narrow."], "caution": "Some of these results are doubtful; see the notes after them.", "values": {"static_permittivity": 23.7, "electronic_permittivity": 6.88, "ionic_permittivity": 16.8, "refractive_index": 2.62, "principal_refractive_indices": [2.623, 2.623, 2.623], "birefringence": 0.0, "reflectance_below_the_gap": 0.201, "electronic_polarisability_Å3_per_formula_unit": 10.5, "static_permittivity_tensor": [[23.7, 0, 0], [0, 23.7, 0], [0, 0, 23.7]], "electronic_permittivity_tensor": [[6.88, 0, 0], [0, 6.88, 0], [0, 0, 6.88]], "born_charges_e": [{"site": "Sr", "mean": 2.78}, {"site": "Te", "mean": -2.78}], "infrared_active_frequencies_cm-1": [81], "permittivity_that_each_adds": [16.8], "other_optical_frequencies_cm-1": [], "highest_polar_longitudinal_frequency_cm-1": 150}, "measured": ["Measured on SrTe (Fm-3m): refractive index 2.408 (at 589 nm).", "Measured on SrTe (Fm-3m): refractive index 2.41 (at 589 nm)."], "structure": {"cell": {"a": 4.052}, "sites": [["Sr", "1a", 0, 0, 0], ["Te", "1b", 0.5, 0.5, 0.5]], "relaxed_in": "r²SCAN+rVV10", "starting_structure": "a calculated one from the Materials Project"}, "ground_state": {"method": "r²SCAN+rVV10", "program": "dft", "energy_above_hull_meV_per_atom": 250, "magnetic_order": "none"}, "notes_on_the_results": {"notes": ["The least direct gap is only 0.84 eV in r²SCAN+rVV10, whose gaps are usually too narrow, so the electronic permittivity and the figures that grow with it may be too large. In our tests r²SCAN's ε∞ was 7% above measurement in GaAs, but 29% in Cu₂O, whose band edge has d states.", "The ions' part of the static permittivity comes from the vibration at 81 cm⁻¹, whose kinetic energy is 59% Sr and 41% Te.", "The structure's symmetry forbids piezoelectricity.", "The remaining notes are on the crystal's structure and ground state.", "The crystal lies 250 meV per atom above another structure of this formula, one from the Materials Project in space group Fm-3m."]}, "run_times": {"this_property": ["r²SCAN+rVV10 finite-difference Γ-point phonons with their ground state (2 atoms, 500 k-points): 24 s on 4 vCPUs (Intel Xeon).", "r²SCAN DFPT permittivity and Born charges with their ground state (2 atoms, 500 k-points, further k-points of its own for the field's response): 26 s on 4 vCPUs (Intel Xeon).", "Together these used 3.3 vCPU-minutes."]}}